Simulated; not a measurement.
{"property": "XPS core-level shifts at a defect", "host": "bulk 2H-MoS₂", "formula": "MoS2", "space_group": "P6_3/mmc", "defect": "C on a site of S next to F on a site of S", "symbol": "C_S–F_S(-1)", "charge": -1, "series": ["Core-level shifts of C in bulk 2H-MoS₂", "Core-level shifts of F in bulk 2H-MoS₂", "Core-level shifts of the host's atoms around a guest on a site of S next to F on a site of S in bulk 2H-MoS₂"], "method": "Every value is calculated by DFT, and not measured, in the plane-wave PAW program VASP 6.6.1. The cell has 120 sites, on the measured lattice (Physical Review B 65, 0921051, 2002), with one mean-value k-point, a cutoff of 410 eV and the PAW files C, F, Mo_sv and S_GW. The start is the lowest state of this charge in an earlier search of many sites, shapes and spins, in r²SCAN and HSE06. Its relaxation is in the meta-GGA r²SCAN, as a closed shell. That state's bonds, charges and core levels are used to choose at most three atoms, within 5.5 Å of the defect. On that structure, r²SCAN, the screened hybrid HSE06 and the GGA PBEsol give each one's binding energy as the difference of two total energies (ΔSCF), without and with a whole core hole. Its electron leaves the cell, the valence electrons relax, and the atoms and the other core electrons are held. The hole has no spin, and there is no spin–orbit coupling. Such an energy holds a constant of the PAW file, so only its shift is given, from a reference in the same supercell. Our own code aligns each cell with the perfect one by its far atoms' core levels, and takes out the potential of a charged defect's images, as Kumagai and Oba's point charges (Phys. Rev. B 89, 195205) in the crystal's calculated static permittivity. Bader charges are from critic2, with the smooth valence density summed in the whole density's basins, so they can differ from all-electron ones. The warm-ups start from neutral atoms' density, which in a charged cell draws a harmless warning from VASP's mixer (BRMIX).", "definitions": "A positive shift is to a higher binding energy. It's that between two peaks of one sample, with one Fermi level, in the limit of few defects. A defect that moves the Fermi level also moves all the peaks together, which isn't counted. A charged defect's own potential is counted, with no screening by free carriers or by a nearby defect of the other sign. The initial-state part is from the Kohn–Sham core level in the ground state, and the screening part is the rest, which is negative where the electrons screen the hole better than at the reference. The final state is the one that an SCF with a closed shell reached, and there are no satellites, widths or intensities. Few atoms lie beside a dilute defect, so a shift doesn't show that its peak could be seen. A small v is a vacancy.", "lab_check": "This method missed its lab check, whose mark was a mean miss of 25%. On 36 shifts of a host's atom with one or two known bonds changed, r²SCAN's mean miss was 0.63 eV, or 56% of the measured shifts' mean size (59% in HSE06 and 52% in PBEsol). Of the 34 that were measured at 0.3 eV or more, it gave 33 the right sign and 1 almost no shift, but it gave the smaller shift of Si–H in silicon the wrong sign. All are lines of O, C, Si, Ge or As, so no metal's line was checked, and none was measured at a lone defect in a bulk crystal. They are of the same bond at a surface, at an interface or in a film, where its strain, screening and charge differ. Our shift was too large in 13 of the 14 where our defect was charged (mostly O–H), and too small in 15 of the 22 where it was neutral. On 6 shifts between two forms of a guest, mostly in heavily doped or implanted samples, r²SCAN's mean miss was 2.55 eV (89%), with every sign right. Most of that miss is from two shifts in SiO₂ between forms of opposite charge, which it made about 2.5 times too large.", "known_error": "In our tests in r²SCAN, a cell about twice as large moved 35 shifts at 16 charged defects by a mean 0.02 eV (1.5% of their mean size) and at most 0.08, and 12 shifts at 6 neutral ones by a mean 0.04 eV (6%) and at most 0.15, at a deep defect in silicon. A cutoff of 600 eV with harder PAW files for the light elements moved 20 shifts by a mean 0.01 eV (0.7%). Like atoms' core levels in the perfect cells differ by up to 0.04 eV, and mostly by under 0.01, so a shift of under 0.1 eV means little. Searching 61 defects again, with three times the random moves, found a lower state at 7 of their 183 stable charges (4%).", "notes": ["In our test on one pair of gas molecules, the frozen core of this PAW file for Mo made the Mo 3d shift 7% larger than all-electron ΔSCF's in PySCF."], "lines": [{"line": "C 1s", "atom": "C1", "which": "the defect's own C", "neighbours_in_r²SCAN": "3 Mo at 1.94 to 1.99 Å and 1 F at 2.51 Å", "Bader_charge_in_r²SCAN_e": -1.0, "against": "the line of C_S(-2) in the same crystal", "shift_eV": {"r²SCAN": 0.78, "HSE06": 0.84, "PBEsol": 0.73}, "agreement_between_methods": "The three methods agree on the sign. They span 0.11 eV, or 14% of their mean size.", "parts_in_r²SCAN_eV": {"initial_state": 0.6, "screening": 0.18}, "alignment_and_images_included_in_r²SCAN_eV": 0.18, "reference_sites_in_r²SCAN": [{"neighbours": "3 Mo at 2.02 to 2.03 Å", "Bader_charge_e": -0.96}]}, {"line": "F 1s", "atom": "F2", "which": "the defect's own F", "neighbours_in_r²SCAN": "3 Mo at 2.23 to 2.79 Å, 1 C at 2.51 Å and 2 S at 2.87 Å", "Bader_charge_in_r²SCAN_e": -0.73, "against": "the line of F_S(-1) in the same crystal", "shift_eV": {"r²SCAN": -0.27, "HSE06": -0.3, "PBEsol": -0.26}, "agreement_between_methods": "The three methods agree on the sign. They span 0.04 eV, or 14% of their mean size.", "parts_in_r²SCAN_eV": {"initial_state": -0.25, "screening": -0.02}, "alignment_and_images_included_in_r²SCAN_eV": -0.08, "reference_sites_in_r²SCAN": [{"neighbours": "2 Mo at 2.16 Å and 2 S at 2.80 Å", "Bader_charge_e": -0.73}]}, {"line": "Mo 3d", "atom": "Mo4", "which": "the Mo whose bonds the defect changes most, or one of several such, which is on or near a site of its own, 2.0 Å from the nearest part of the defect", "neighbours_in_r²SCAN": "1 C at 1.99 Å, 1 F at 2.23 Å and 4 S at 2.39 to 2.40 Å", "Bader_charge_in_r²SCAN_e": 1.42, "against": "the line of Mo in the perfect crystal", "shift_eV": {"r²SCAN": -0.36, "HSE06": -0.33, "PBEsol": -0.36}, "agreement_between_methods": "The three methods agree on the sign. They span 0.03 eV, or 9% of their mean size.", "parts_in_r²SCAN_eV": {"initial_state": -0.37, "screening": 0.01}, "alignment_and_images_included_in_r²SCAN_eV": -0.38, "reference_sites_in_r²SCAN": [{"neighbours": "6 S at 2.40 Å", "Bader_charge_e": 1.26}]}], "structure_in_r²SCAN": {"shape": "One C lies 0.71 Å from a 3-fold site of S, with 3 Mo at 1.94 to 1.99 Å and 1 F at 2.51 Å. One F lies 0.39 Å from a 3-fold site of S, with 3 Mo at 2.23 to 2.79 Å, 1 C at 2.51 Å and 2 S at 2.87 Å. Those two atoms are 2.51 Å apart.", "largest_force_eV_per_Å": 0.03, "triplet_above_the_closed_shell_at_this_structure_and_k_point_eV": 0.86, "nearest_and_most_shifted_atoms": {"columns": "atom, x, y and z (Å from the defect's middle), Bader charge (e), and initial-state shift (eV; C 1s, F 1s, Mo 3d and S 2p) from its own site in the perfect crystal, or for one of the defect's own atoms from its reference", "rows": ["C1 -0.173 0.099 -1.238 -1.00 +0.60", "F2 0.174 -0.099 1.238 -0.73 -0.25", "Mo3 -1.724 0.996 -0.497 +1.32 -0.75", "Mo4 -0.134 -1.663 -0.320 +1.42 -0.37", "Mo5 1.372 0.948 -0.318 +1.42 -0.37", "S6 1.454 -2.664 1.179 -0.63 -0.44", "S7 3.035 0.073 1.179 -0.63 -0.44", "S8 1.394 2.809 1.181 -0.66 -0.45", "S9 -1.734 -2.615 1.177 -0.66 -0.45", "S10 -1.657 -2.603 -1.925 -0.65 -0.41", "S11 1.420 2.739 -1.921 -0.65 -0.41", "S12 2.950 0.111 -1.912 -0.63 -0.35", "S13 1.380 -2.615 -1.911 -0.63 -0.34", "S14 -3.318 0.113 -2.003 -0.64 -0.39", "S15 -1.756 2.820 -2.001 -0.64 -0.39", "S16 1.428 0.999 4.210 -0.62 -0.18", "S17 -3.272 0.113 1.126 -0.67 -0.49", "S18 -1.738 2.780 1.127 -0.67 -0.48", "Mo19 -3.328 3.757 -0.417 +1.24 -0.42"]}, "references": {"C_S(-2)": "One C lies 0.51 Å from a 3-fold site of S, with 3 Mo at 2.02 to 2.03 Å.", "F_S(-1)": "One F lies 0.46 Å from a 3-fold site of S, with 2 Mo at 2.16 Å and 2 S at 2.80 Å."}, "primitive_cell_Å": ["3.1690 0.0000 0.0000", "-1.5845 2.7444 0.0000", "0.0000 0.0000 12.3240"], "supercell_matrix": [[4, 0, 0], [0, -1, -1], [3, 5, 0]], "nearest_image_Å": 12.7}, "run_times": ["r²SCAN relaxation in VASP, with core levels and a triplet's single point, 3 runs (120 atoms): 680 to 2,155 s each on 16 vCPUs (AMD EPYC, Intel Xeon).", "r²SCAN relaxation of the perfect cell in VASP, with core levels (120 atoms): 295 s on 16 vCPUs (AMD EPYC).", "r²SCAN single point in VASP, and its Bader charges in critic2, 4 runs (120 atoms): 196 to 639 s each on 16 vCPUs (AMD EPYC).", "r²SCAN single points without a core hole and with each, in VASP, from a semilocal warm-up, 5 runs (120 atoms): 483 to 1,115 s each on 16 vCPUs (AMD EPYC, Intel Xeon).", "HSE06 single point without a core hole, in VASP, from a semilocal warm-up, 4 runs (120 atoms): 950 to 1,389 s each on 16 vCPUs (AMD EPYC, Intel Xeon).", "HSE06 single point with a core hole, in VASP, from a semilocal warm-up, 7 runs (120 atoms): 1,056 to 1,864 s each on 16 vCPUs (AMD EPYC, Intel Xeon).", "PBEsol single points without a core hole and with each, in VASP, from a semilocal warm-up, 5 runs (120 atoms): 191 to 1,880 s each on 16 vCPUs (AMD EPYC).", "PBEsol single point without a core hole, in VASP, from a semilocal warm-up (120 atoms): 118 s on 16 vCPUs (AMD EPYC)."]}